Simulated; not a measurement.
{"formula": "Mn3Ir", "space_group": "P6_3/mmc", "property": "surface energy and work function", "of": {"face": "(0 0 0 1)", "termination": "Mn3Ir, with Mn3Ir at 2.21 Å beneath it as cut"}, "method": {"name": "r²SCAN on a slab", "program": "dft", "known_error": "In our r²SCAN tests on four faces of Fe and Ni, work functions were 0.25 to 1.0 eV too low, and Fe's mean surface energy matched measurement; other magnets' are untested."}, "notes": ["The slab was started in the crystal's magnetic order, and no other was tried at the face.", "The surface stress is rough: in our test on one face of a metal, it went from 0.8 to 1.9 N/m with the mesh and the thickness.", "The moments are sizes, for each element's outermost atoms, however deep those lie. Each is within a sphere whose radius is about 0.4 of its atom's shortest bond, so a change in that bond at the face changes the value by that alone.", "The cut breaks 23.5 Mn–Ir (2.68 to 2.73 Å) and 23.5 Mn–Mn (2.70 to 2.77 Å) bonds per nm², for the two new faces together.", "The slab is bare and stoichiometric. A learned potential (PET-OMat) chose its cut and starting positions, from which r²SCAN relaxed it. A reconstruction may have been missed, and no other thickness was tried.", "The values leave out spin–orbit coupling.", "The remaining notes are on the crystal's structure and ground state.", "r²SCAN can give a metal moments that are too large, or that the real one lacks, and can choose the wrong order.", "r²SCAN's large moments on Mn made several metals' volumes over 5% too large in our tests."], "caution": "The crystal's structure or ground state is in some doubt; see the notes after the results.", "values": {"surface_energy_J_per_m2": 1.76, "work_function_eV": 4.56, "tensile_surface_stress_averaged_over_directions_N_per_m": 1.3, "outer_atoms_move_out_from_slab_middle_A": {"Mn": {"least": -0.07, "greatest": 0.07}, "Ir": -0.12}, "moment_within_spheres_of_topmost_atoms_μB": {"Mn": 3.99}, "their_moment_within_spheres_in_the_crystal_μB": {"Mn": 3.74}}, "structure": {"cell": {"a": 5.433, "c": 4.42}, "sites": [["Mn", "6h", 0.8305, 0.661, 0.25], ["Ir", "2c", "1/3", "2/3", 0.25]], "relaxed_in": "r²SCAN", "starting_structure": "a calculated one from the Materials Project", "slab": {"atoms": 24, "thickness_A": 13.3, "surface_cell": {"a": 5.41, "b": 5.41, "gamma": 61.0}}}, "ground_state": {"method": "r²SCAN", "program": "dft", "energy_above_hull_meV_per_atom": 28, "magnetic_order": "ferrimagnetic"}, "notes_on_the_results": {"notes": ["The remaining notes are on the crystal's structure and ground state.", "The crystal lies 28 meV per atom above another structure of this formula, one built by analogy with a form of Re₃Ir, in space group Pm-3m.", "A non-collinear magnetic order, of which none was calculated, is likely to be lower.", "In its magnetic order, a distortion strains the crystal by up to 1.0% and shifts atoms by up to 0.06 Å, which is averaged out in the structure that is given."]}, "run_times": {"this_property": ["The learned potential PET-OMat, first guess at the structure, which DFT may not use (8 atoms): 8 s on 4 vCPUs (Intel Xeon).", "The learned potential PET-OMat, screening and relaxations of candidate slabs, 3 runs (at most 96 atoms): from 57 s (1 face) to 1.7 min (12 faces) on 16 vCPUs, summing to 3.7 min.", "r²SCAN relaxation in a fixed cell (24 atoms, 49 k-points, spin-polarised, cell with vacuum, 6 steps): 36 s on 16 vCPUs (AMD EPYC).", "r²SCAN single point (24 atoms, 100 k-points, spin-polarised, cell with vacuum): 4 s on one H100 GPU.", "r²SCAN single point, 2 runs (8 atoms, spin-polarised): 62 s (1,820 k-points) and 2.4 min (1,500 k-points) on 4 vCPUs (AMD EPYC).", "r²SCAN relaxation in a fixed cell, 2 runs (spin-polarised, cell with vacuum): 47 s (24 atoms, 63 k-points, 5 steps) and 96 s (32 atoms, 49 k-points, 6 steps) on 16 vCPUs (AMD EPYC).", "r²SCAN single point, 3 runs (spin-polarised): from 40 s (8 atoms, 2,100 k-points) to 86 s (32 atoms, 100 k-points, cell with vacuum) on 16 vCPUs (AMD EPYC), summing to 3.1 min.", "Together these used 2.8 vCPU-hours and 4 s of an H100.", "These runs were for 3 cuts of its faces together."]}}